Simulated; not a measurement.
{"formula": "FePt2Zn", "space_group": "P4/mmm", "property": "surface energy and work function", "of": {"face": "(0 0 1)", "termination": "half a plane of Zn, with Pt at 1.80 Å beneath it as cut"}, "method": {"name": "r²SCAN on a slab", "program": "dft", "known_error": "In our r²SCAN tests on four faces of Fe and Ni, work functions were 0.25 to 1.0 eV too low, and Fe's mean surface energy matched measurement; other magnets' are untested."}, "notes": ["The slab was started in the crystal's magnetic order, and no other was tried at the face.", "The surface stress is rough: in our test on one face of a metal, it went from 0.8 to 1.9 N/m with the mesh and the thickness.", "The moments are sizes, for each element's outermost atoms, however deep those lie. Each is within a sphere whose radius is about 0.4 of its atom's shortest bond, so a change in that bond at the face changes the value by that alone.", "The cut leaves half of one plane on each side, and a face that ends in a whole plane can have very different values.", "The cut breaks 51.1 Pt–Zn (2.67 Å) and 12.8 Zn–Zn (2.80 Å) bonds per nm², for the two new faces together.", "The slab is bare and stoichiometric. A learned potential (PET-OMat) chose its cut and starting positions, from which r²SCAN relaxed it. A reconstruction may have been missed, and no other thickness was tried.", "The values leave out spin–orbit coupling.", "The remaining notes are on the crystal's structure and ground state.", "r²SCAN puts the magnetic metals Cr, Fe and Co too low in energy beside many of their compounds, so one that has been made can seem unstable, most of all where that element is among its competing phases.", "r²SCAN can give a metal moments that are too large, or that the real one lacks, and can choose the wrong order."], "structure": {"cell": {"a": 2.798, "c": 7.17}, "sites": [["Fe", "1a", 0, 0, 0], ["Pt", "2h", 0.5, 0.5, 0.2495], ["Zn", "1b", 0, 0, 0.5]], "relaxed_in": "r²SCAN", "starting_structure": "a calculated one from the Alexandria database", "slab": {"atoms": 16, "thickness_A": 14.3, "surface_cell": {"a": 2.8, "b": 5.6, "gamma": 90.0}}}, "values": {"surface_energy_J_per_m2": 1.8, "work_function_eV": 4.2, "tensile_surface_stress_averaged_over_directions_N_per_m": 1.3, "outer_atoms_move_out_from_slab_middle_A": {"Zn": -0.24}, "moment_within_spheres_of_topmost_atoms_μB": {"Fe": 3.36}, "their_moment_within_spheres_in_the_crystal_μB": {"Fe": 3.35}}, "ground_state": {"method": "r²SCAN", "program": "dft", "energy_above_hull_meV_per_atom": 2, "magnetic_order": "ferromagnetic"}, "run_times": {"this_property": ["The learned potential PET-OMat, first guess at the structure, which DFT may not use (4 atoms): 6 s on 4 vCPUs (AMD EPYC).", "The learned potential PET-OMat, screening and relaxations of candidate slabs, 3 runs (at most 96 atoms): from 23 s (1 face) to 1.7 min (14 faces) on 16 vCPUs, summing to 2.6 min.", "r²SCAN relaxation in a fixed cell, 5 runs (spin-polarised, cell with vacuum): from 22 s (16 atoms, 91 k-points, 3 steps) to 3.8 min (32 atoms, 39 k-points, 12 steps) on 16 vCPUs, summing to 6.9 min.", "r²SCAN single point, 7 runs (spin-polarised): from 15 s (8 atoms, 2,000 k-points) to 5.0 min (32 atoms, 80 k-points, cell with vacuum) on 16 vCPUs, summing to 9.9 min.", "r²SCAN single point, 2 runs (4 atoms, spin-polarised): 56 s (3,840 k-points) and 80 s (3,600 k-points) on 4 vCPUs (Intel Xeon).", "Together these used 5.3 vCPU-hours.", "These runs were for 5 cuts of its faces together."]}}